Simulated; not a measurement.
{"formula": "V4Si2N", "space_group": "Pbam", "property": "plasma frequency and Fermi velocity", "method": {"name": "r²SCAN", "program": "The DFT code and BoltzTraP2 26.3.1", "known_error": "In our tests on 28 metals, its plasma frequencies missed the measured ones by 13% in the median and were mostly too high, most of all in the magnets Fe and FeSn, at 1.7 and 2.6 times the measured."}, "notes": ["BoltzTraP2 interpolated the bands from 540 irreducible k-points. The sums over the Fermi surface are at 300 K, without spin–orbit coupling. The plasma frequency is Drude's, unscreened. All electrons are taken to have one mean free path λ, which isn't calculated. Correlations that make electrons heavier are left out.", "These are the figures of the magnetic order that is given, and can change much with that order."], "caution": "The crystal's structure or ground state is in some doubt; see the notes after the results.", "values": {"plasma_frequency_eV": 3.1, "rms_fermi_velocity_1e5_m_per_s": 2.77, "resistivity_times_mean_free_path_1e-16_ohm_m2": 15.4, "lowest_plasma_frequency_eV": 2.19, "highest_plasma_frequency_eV": 4.2, "resistivity_times_mean_free_path_along_best_axis_1e-16_ohm_m2": 9.01, "resistivity_times_mean_free_path_along_worst_axis_1e-16_ohm_m2": 27.9, "spin_polarisation_of_current_percent": -11}, "structure": {"cell": {"a": 6.455, "b": 8.923, "c": 2.914}, "sites": [["V", "4g", 0.1808, 0.0775, 0], ["V", "4h", 0.1417, 0.8027, 0.5], ["Si", "4g", 0.0614, 0.3665, 0], ["N", "2b", 0, 0, 0.5]], "relaxed_in": "r²SCAN", "starting_structure": "a calculated one from the Alexandria database"}, "ground_state": {"method": "r²SCAN", "program": "dft", "energy_above_hull_meV_per_atom": 74, "magnetic_order": "ferromagnetic", "kind_of_order_is_decided_in_this_method": false}, "notes_on_the_results": {"notes": ["The plasma frequency is 4.20 eV along b, 2.52 along c and 2.19 along a, with a root mean square of 3.10.", "The resistivity times λ is 9.01 × 10⁻¹⁶ Ω m² along b, 20.6 along c and 27.9 along a, with a harmonic mean of 15.4.", "The mean plasma frequency is 2.07 eV for the majority spin and 2.31 eV for the minority spin, which add in squares. In these sums the two spins have 0.31 and 0.27 states per eV and atom, with root-mean-square velocities of 2.54 and 3.02 × 10⁵ m/s. With one relaxation time, the current's spin polarisation is 11%, in favour of the minority spin.", "The remaining notes are on the crystal's structure and ground state.", "The magnetic order is undecided, since the lowest states are too close to rank with confidence. DFT often gives a metal weak moments that the real one lacks, so this one's may not be real."]}, "run_times": {"this_property": ["r²SCAN single point with band energies, 5 runs (14 atoms, 520 k-points, spin-polarised): from 24 s (bands at 90 k-points) to 37 s (bands at 540 k-points) on 16 vCPUs (AMD EPYC), summing to 2.7 min.", "BoltzTraP2, band interpolation and Boltzmann transport, 3 runs (14 atoms, 24 bands): from 7 s (90 irreducible k-points) to 9 s (224 irreducible k-points) on 4 vCPUs (AMD EPYC), summing to 23 s.", "Together these used 45 vCPU-minutes."]}}